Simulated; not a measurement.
{"formula": "Ca3Ge2P4", "space_group": "P2_1/c", "property": "surface energy and band edges", "of": {"face": "(1 0 0)", "termination": "Ca (out of CaGe), with half a plane of P at 1.85 Å, Ge at 3.08 Å, 2 Ca at 3.47 Å, Ge (out of CaGe) at 3.81 Å and P at 4.95 Å beneath it as cut"}, "method": {"name": "r²SCAN on a slab, with HSE06 for the band edges that are marked so", "program": "dft", "known_error": "In our tests on ten faces, ionisation energies were on average 0.4 eV off in HSE06 and 0.8 in r²SCAN, and up to 1.1 and 1.7 too low (MgO), and seven faces' affinities 0.3 and 0.4 eV off on average, and up to 0.9 and 1.2; the surface energy is untested."}, "notes": ["The band edges are the crystal's own, and leave out the face's states in the gap.", "The cut isn't flat, but goes round some atoms.", "The cut breaks 19.5 Ca–P (2.90 to 3.10 Å) bonds per nm², for the two new faces together.", "The slab is bare and stoichiometric. A learned potential (PET-OMat) chose its cut and starting positions, from which r²SCAN relaxed it, with its middle held. A reconstruction may have been missed."], "structure": {"cell": {"a": 7.127, "b": 17.474, "c": 7.056, "beta": 111.73}, "sites": [["Ca", "4e", 0.2157, 0.1831, 0.0117], ["Ca", "4e", 0.2571, 0.0607, 0.5115], ["Ca", "4e", 0.2622, 0.5596, 0.5043], ["Ge", "4e", 0.2092, 0.6259, 0.0303], ["Ge", "4e", 0.3187, 0.742, 0.9158], ["P", "4e", 0.0049, 0.5592, 0.7502], ["P", "4e", 0.0367, 0.6852, 0.224], ["P", "4e", 0.4905, 0.1974, 0.7731], ["P", "4e", 0.4998, 0.5661, 0.2448]], "relaxed_in": "r²SCAN", "starting_structure": "a measured one from the Crystallography Open Database", "slab": {"atoms": 108, "thickness_A": 19.9, "surface_cell": {"a": 7.06, "b": 17.47, "gamma": 90.0}}}, "values": {"surface_energy_J_per_m2": 1.04, "ionisation_energy_eV": 2.01, "electron_affinity_eV": 1.01, "ionisation_energy_hse06_eV": 2.18, "electron_affinity_hse06_eV": 0.81, "gap_at_face_eV": 0.44, "empty_surface_states_below_conduction_bottom_eV": 0.56, "tensile_surface_stress_averaged_over_directions_N_per_m": 0.0, "outer_atoms_move_out_from_slab_middle_A": {"Ca": -0.54}}, "ground_state": {"method": "r²SCAN", "program": "dft", "energy_above_hull_meV_per_atom": 0, "magnetic_order": "none"}, "notes_on_the_results": {"notes": ["The remaining notes are on the crystal's structure and ground state.", "At its size, the gap in r²SCAN is typically 20 to 40% too narrow, by our tests, and can be under half the real one."]}, "run_times": {"this_property": ["The learned potential PET-OMat, first guess at the structure, which DFT may not use (36 atoms): 18 s on 4 vCPUs (AMD EPYC).", "The learned potential PET-OMat, screening and relaxations of candidate slabs, 4 runs: from 59 s (at most 128 atoms, 1 face) to 7.8 min (at most 128 atoms, 13 faces) on 16 vCPUs, summing to 12 min.", "r²SCAN relaxation in a fixed cell, 6 runs (cell with vacuum): from 12 s (36 atoms, 9 k-points, 4 steps) to 3.5 min (108 atoms, 8 k-points, 6 steps) on 16 vCPUs, summing to 6.4 min.", "r²SCAN single point, 11 runs: from 10 s (72 atoms, 2 k-points, cell with vacuum) to 1.9 min (108 atoms, 8 k-points, cell with vacuum) on 16 vCPUs, summing to 7.4 min.", "r²SCAN single point (36 atoms, 4 k-points, cell with vacuum): 33 s on 4 vCPUs (Intel Xeon).", "r²SCAN single point with band energies, 4 runs: from 7 s (36 atoms, 20 k-points, bands at 1 k-point) to 3.6 min (108 atoms, 6 k-points, bands at 17 k-points, cell with vacuum) on 16 vCPUs, summing to 7.6 min.", "r²SCAN single point with band energies (36 atoms, 10 k-points, bands at 1 k-point): 33 s on 4 vCPUs (Intel Xeon).", "HSE06 single point (36 atoms, 12 k-points): 29 s on 32 vCPUs (Intel Xeon).", "HSE06 single point, 3 runs (cell with vacuum): from 51 s (36 atoms, 4 k-points) to 6.2 min (72 atoms, 3 k-points) on 16 vCPUs, summing to 8.2 min.", "Together these used 12 vCPU-hours.", "These runs were for 3 cuts of its faces together."]}}